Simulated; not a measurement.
{"what": "Modifying a surface, as before an etch: O replaced by S, on a rearranged form of bare β-Ga₂O₃(010)", "coverage": "4 exchanges in the cell, which is 2.9 per nm², or 2 for each (1×1) cell of the unreconstructed face", "series": "The coverage changes, through 1, 4, 7, 10 and 14 in the cell.", "method": "Plane-wave PAW DFT in our DFT code, with a smooth cutoff centred on 570 eV, a Γ-centred 2×2 mesh, a dipole correction, and Gaussian smearing of 0.02 eV, extrapolated to zero. Slabs and gases were relaxed in r²SCAN+rVV10. RPBE, rev-vdW-DF2 and HSE06 are single points on the r²SCAN+rVV10 structures and lattice, and of those only rev-vdW-DF2 has dispersion. The cell keeps the untreated lattice, so a modified layer can be strained. Energies have no zero-point, thermal or spin–orbit terms, and none is a barrier. Each slab's energy had a search for lower electronic states, spin-polarised ones included (a lighter one in HSE06). Each gas is the lowest of a few shapes, in each functional's own lowest spin, which needn't be the measured ground state.", "starting_surface": "Ga₄₈O₇₂, over 137.4 Å². The slab was cut from the bulk crystal, with 6 planes, of which the lowest 2 are held. Its back is bare and relaxed. All that, and any count in its name, describes the surface as it was first made. A further search with nothing added, on learned potentials and then in DFT, found a rearranged form, which is the start here. Its energy against the first, in eV a cell, is -1.19 in r²SCAN+rVV10, -2.11 in RPBE and -1.30 in rev-vdW-DF2. Back bonds broken: 10 Ga–O. New ones: 14 Ga–O. Atoms other than H, N, O, S and halogens that lie over 1.2 Å from the first places that they best match: 4 Ga (up to 4.7 Å). Its top, from which heights count, lies 1.4 Å above the first form's. A real surface needn't have this form.", "search": "Basin hopping with short anneals, on the learned potentials PET-MAD-XS and PET-MAD-S (1.6), which have no spin, tried 6,195 structures, with the added atoms on the surface, in its bonds and beneath it. The lowest from a search that began on the surface as it was first made was a start and a candidate too. The surface's own atoms could move, but none was added or lost beyond the exchange, which fixes only the net composition. A structure didn't count if a molecule had come off, if two like added atoms had bonded, if one lay among the held atoms, or if it stood over 6 Å above the starting top. DFT calculated 16 of them and relaxed 6, with PET-MAD-S choosing the optimiser's steps. The lowest in this cell needn't be the real surface's form, nor one that it can reach.", "known_errors": "This surface's values haven't been checked against measurements. On elemental metals, r²SCAN+rVV10 overbound 14 measured adatoms by a mean 12% of their bonds (0.41 eV), and RPBE erred by 5%. Against nine measured enthalpies of reactions among main-group gases, the bare electronic energies were off by a mean 2% (0.16 eV) in r²SCAN+rVV10, 8% in RPBE, 5% in rev-vdW-DF2 and 2% in HSE06. Against four of tungsten's fluorides, which also lack spin–orbit coupling, r²SCAN+rVV10 overbound by a mean 7% (0.9 eV). Removal energies haven't been checked against measurements, and aren't etch rates. They can jump by several eV between coverages, with how well the hole heals. Of about 1,600 whose remaining atoms another calculation also reached, a fifth were over 10% lower with the rest in its lowest known form. RPBE's removal energies can be far below the others'. In one test each on Si, TiN and HfO₂, relaxing the slabs in RPBE at its own volume raised them by 1, 5 and 19% (up to 0.65 eV), which closed under a fifth of that difference. A second search, twice as hard and from another seed, ended over 0.05 eV a cell above or below the first in 3 of 78 plain overlayers, and in 33 of 76 rebuilt layers. Those 33 differed by a median 3% of the mean reaction energy (0.04 eV), and four by over 10%. On the same structures and one k-point, VASP differed from our DFT code by a mean 0.7% in both 173 reaction energies (0.01 eV) and 100 removal energies (0.03 eV).", "lowest_structure_in_r²SCAN+rVV10": "The added atoms lie on the surface, and break none of its back bonds.", "reaction_energies_eV (negative is downhill)": [{"reaction": "O(surface) + H₂S(g) → S(surface) + H₂O(g)", "mean_from_the_starting_surface": {"r²SCAN+rVV10": -1.24, "RPBE": -1.16, "rev-vdW-DF2": -1.2, "HSE06": -1.28}, "methods_on_its_sign": "they agree", "mean_from_1_to_4_in_the_cell": {"r²SCAN+rVV10": -1.21, "RPBE": -1.13, "rev-vdW-DF2": -1.17, "HSE06": -1.25}}, {"reaction": "O(surface) + 1/2 S₂(g) → S(surface) + 1/2 O₂(g)", "mean_from_the_starting_surface": {"r²SCAN+rVV10": 0.43, "RPBE": 0.44, "rev-vdW-DF2": 0.46, "HSE06": 0.39}, "methods_on_its_sign": "they agree"}], "the_modified_layer": {"about": "All in r²SCAN+rVV10, as means over each group. For the surface's own atoms, two numbers are the values before and after the modification. Bonds are judged by distance. A back bond joins two of the starting surface's atoms, other than H and terminal groups, and counts as broken once it's 25% longer or another atom has gone into it. ICOHP (more negative for a stronger covalent bond, and not a bond energy) and the bond order ICOBI come from our DFT code's own, still provisional projection, and compare only between bonds of the same elements. Bader's charges are left out where their basins are in doubt. Löwdin's depend on the projection, and show only trends.", "added_atoms": [{"atoms": "4 S, bonded to 2 Ga", "height_over_those_Å": 1.28, "Bader_charge_e": -0.87, "Löwdin_charge_e": -0.3, "S–Ga": {"length_Å": 2.22, "ICOHP_eV": -6.47, "ICOBI": 0.96}}], "lowest_and_highest_added_atom_over_the_starting_top_Å": [0.44, 0.44], "mean_distance_to_the_nearest_like_added_atom_Å": {"S": 4.27}, "the_surface's_atoms": [{"atoms": "4 Ga, bonded to 1 S of the added atoms", "rise_Å": -0.01, "Bader_charge_e": [1.95, 1.78], "change_of_Löwdin_charge_e": -0.21, "back_bonds_an_atom": {"before": 5.0, "kept": 4.0, "lost_in_the_exchange": 1.0}, "kept_back_bonds": {"to": "O", "length_Å": [2.022, 2.012], "ICOHP_eV": [-4.02, -4.08], "ICOBI": [0.428, 0.433]}}, {"atoms": "2 Ga, bonded to 2 S of the added atoms", "rise_Å": 0.15, "Bader_charge_e": [1.88, 1.54], "change_of_Löwdin_charge_e": -0.43, "back_bonds_an_atom": {"before": 4.0, "kept": 2.0, "lost_in_the_exchange": 2.0}, "kept_back_bonds": {"to": "O", "length_Å": [1.915, 1.932], "ICOHP_eV": [-4.46, -4.33], "ICOBI": [0.471, 0.474]}}], "broken_back_bonds_in_the_cell": 0}, "levels_eV": {"about": "The edges are the highest filled and lowest empty levels on the mesh, from the vacuum over the top face. The whole slab's are often states of its untreated back, so the upper half's take only levels with a third or more of their weight above about the starting slab's middle, and can jump by 1 eV or more as a level crosses that share. They are a thin slab's, which may be surface states, and aren't the bulk's ionisation energy or electron affinity.", "edges": {"r²SCAN+rVV10": {"before": {"whole_slab": [-7.34, -5.38], "upper_half": [-7.34, -4.66]}, "after": {"whole_slab": [-6.94, -5.5], "upper_half": [-6.94, -4.49]}}, "HSE06": {"before": {"whole_slab": [-8.12, -5.04], "upper_half": [-8.12, -4.31]}, "after": {"whole_slab": [-7.41, -5.18], "upper_half": [-7.41, -4.16]}}}, "rise_of_the_vacuum_level_over_the_held_atoms'_potential": {"r²SCAN+rVV10": 0.18, "RPBE": 0.2, "rev-vdW-DF2": 0.08, "HSE06": 0.2}}, "other_structures": {"others_that_r²SCAN+rVV10_relaxed_to_within_0.01_to_0.2_eV_a_cell": 0, "some_with_other_sites_or_bonds (which needn't be the next lowest)": [{"r²SCAN+rVV10_energy_above_this_one_eV_a_cell": 0.95, "added_atoms": "3 S bonded to 2 Ga; 1 S bonded to 3 Ga, with at least one of those over 0.6 Å above it. Broken bonds of the surface's own: 1."}]}, "structure": {"about": "Relaxed in r²SCAN+rVV10, in Cartesian Å, and without its 80 deepest atoms.", "cell": [[11.595, 0.0, 0.0], [-2.913, 11.854, 0.0], [0.0, 0.0, 27.0]], "added": ["S -1.21 8.05 11.60", "S 4.59 8.05 11.60", "S 4.09 3.81 11.60", "S 9.88 3.81 11.60"], "others": ["Ga 4.34 5.93 11.01", "Ga 10.14 5.93 11.01", "O 8.72 5.78 9.70", "O 2.92 5.78 9.70", "O 5.75 6.08 9.70", "O -0.04 6.08 9.70", "Ga -0.16 8.08 9.64", "Ga 5.64 8.08 9.64", "Ga 3.03 3.78 9.64", "Ga 8.83 3.78 9.64", "O 6.21 10.08 9.61", "O 0.41 10.08 9.61", "O 2.46 1.78 9.61", "O 8.26 1.78 9.61", "Ga 2.89 0.00 9.34", "Ga 8.69 0.00 9.34", "Ga 8.69 6.97 8.35", "Ga 2.89 6.97 8.35", "Ga -0.02 4.89 8.35", "Ga 5.78 4.89 8.35", "O 7.15 8.06 8.30", "O 1.36 8.06 8.30", "O 1.52 3.80 8.30", "O 7.32 3.81 8.30", "O -1.48 11.82 8.13", "O 4.32 11.82 8.13", "O 4.35 0.04 8.13", "O 10.15 0.04 8.13", "O -1.36 8.00 8.12", "O 4.43 8.00 8.12", "O 4.24 3.86 8.12", "O 10.04 3.86 8.12", "Ga 7.27 9.97 8.05", "Ga 1.47 9.97 8.05", "Ga 1.40 1.89 8.05", "Ga 7.20 1.89 8.05"]}, "run_times": ["r²SCAN+rVV10 relaxation of the starting surface in our DFT code, with other functionals' single points, 2 runs (120 atoms): 892 to 924 s each on 16 vCPUs (AMD EPYC, Intel Xeon 6975P-C).", "r²SCAN+rVV10 relaxations of a gas in our DFT code, with other functionals' single points, 4 runs (2 to 3 atoms): 143 to 800 s each on 8 vCPUs (AMD EPYC).", "relaxations with the treatment undone, on the learned potential PET-MAD-S (1.6): 190 s on 16 vCPUs (AMD EPYC 9755).", "HSE06 single points in our DFT code, from r²SCAN+rVV10's states, 2 runs (120 atoms): 2,127 to 2,570 s each on 32 vCPUs (AMD EPYC 9755, Intel Xeon).", "basin hopping on the learned potentials PET-MAD-XS and PET-MAD-S (1.6), 2 runs (120 atoms): 1,418 to 1,483 s each on 16 vCPUs (AMD EPYC).", "r²SCAN+rVV10 relaxations of a coverage's candidates in our DFT code, with other functionals' single points (120 atoms): 1,961 s on 16 vCPUs (AMD EPYC)."]}